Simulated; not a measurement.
{"formula": "SrAu4Ga8Si", "space_group": "P4mm", "property": "relaxed structure and formation energy", "method": {"name": "r²SCAN", "program": "our DFT code", "known_error": "On alloys and other crystals with few anions or none in our tests, it missed measured formation enthalpies by 0.05 eV per atom and volumes by 1.5% on average. Its competing phases and elements may have used any of our builds. Put on one zero, their energies agreed within 0.13 meV per atom in nine of ten, but about one magnetic run in fifty ended in another state."}, "notes": ["A learned potential took the relaxation's first steps, and DFT finished it. No distortion of lower symmetry was looked for, except any that an order of spins or orbitals brings, so the crystal may be unstable against one.", "The values with spin–orbit coupling rest on a further run, with no atom moved. All the others leave it out. In our tests on six compounds, our DFT code and VASP differed by 0.01 eV per atom on average in the coupling's effect on the formation energy.", "The hull is built from a list of measured and predicted phases of these elements, in the same method. Most of those were relaxed by a learned potential and then loosely by DFT, which in a few left the potential's cell as it was.", "In our tests the cohesive energies of 22 transition metals missed by 0.4 eV per atom on average, and a compound carries its elements' errors in proportion.", "The states at the Fermi level are averaged over about 0.1 eV.", "A label such as Au1 counts that element's sites, in the structure's order.", "The formation energy is relative to fcc Sr (ferromagnetic in r²SCAN, unlike the real metal; the moments lower that metal by about 8 meV per Sr atom), fcc Au, α-Ga and diamond Si.", "Our list of phases has no other structure of this formula, so none was compared."], "values": {"formation_energy_eV_per_atom": -0.338, "energy_above_hull_meV_per_atom": 8, "cohesive_energy_eV_per_atom": 3.4, "band_gap_eV": 0.0, "states_at_fermi_level_per_eV_per_atom": 0.31, "unenhanced_sommerfeld_coefficient_mJ_per_K2_per_mol_of_atoms": 0.74, "density_g_per_cm3": 8.92, "volume_Å3_per_atom": 19.43, "magnetic_order": "none", "formation_energy_with_spin_orbit_eV_per_atom": -0.361, "band_gap_with_spin_orbit_eV": 0.0, "states_at_fermi_level_with_spin_orbit_per_eV_per_atom": 0.3, "dimensions_of_bonding": 3, "is_polar": true, "nearest_neighbours_Å": {"Au–Si": 2.44, "Ga–Si": 2.59, "Au–Ga": 2.63, "Sr–Au": 3.33}, "neighbours": {"Sr": "4 Au at 3.33 Å, 4 Si at 3.35 Å and 8 Ga (4 at 3.43 and 4 at 3.46 Å)", "Au1 and Au2": "8 Ga at 2.63 to 2.66 Å [cube]", "Au3": "8 Ga (4 at 2.64 and 4 at 2.67 Å) [cube]", "Au4": "1 Si at 2.44 Å, 4 Ga at 2.65 Å and 4 Sr at 3.33 Å", "Ga1": "2 Si at 2.59 Å, 2 Au at 2.63 Å, 5 Ga (1 at 2.89 and 4 at 3.10 Å) and 2 Sr at 3.43 Å", "Ga2 and Ga3": "4 Au at 2.63 to 2.67 Å and 6 Ga at 2.89 to 3.10 Å", "Ga4": "4 Au (2 at 2.65 and 2 at 2.66 Å), 5 Ga (1 at 2.95 and 4 at 3.10 Å) and 2 Sr at 3.46 Å", "Si": "1 Au at 2.44 Å, 4 Ga at 2.59 Å and 4 Sr at 3.35 Å"}, "lowest_mixture_of_other_formulas": [{"formula": "AuGa2", "space_group": "Fm-3m", "share_of_atoms": 0.571, "formation_energy_eV_per_atom": -0.225, "structure_is_from": "the Materials Project"}, {"formula": "SrAuGa3", "space_group": "Cmcm", "share_of_atoms": 0.238, "formation_energy_eV_per_atom": -0.593, "structure_is_by_analogy": true}, {"formula": "SrAu2Ga2", "space_group": "P4/nmm", "share_of_atoms": 0.119, "formation_energy_eV_per_atom": -0.64, "structure_is_from": "the Materials Project"}, {"formula": "Si", "share_of_atoms": 0.071}], "energy_above_that_mixture_meV_per_atom": 8}, "structure": {"cell": {"a": 4.389, "c": 14.121}, "sites": [["Sr", "1a", 0, 0, 0], ["Au", "1a", 0, 0, 0.2884], ["Au", "1a", 0, 0, 0.7047], ["Au", "1b", 0.5, 0.5, 0.4946], ["Au", "1b", 0.5, 0.5, 0.9154], ["Ga", "2c", 0.5, 0, 0.1863], ["Ga", "2c", 0.5, 0, 0.3909], ["Ga", "2c", 0.5, 0, 0.602], ["Ga", "2c", 0.5, 0, 0.8107], ["Si", "1b", 0.5, 0.5, 0.0885]], "relaxed_in": "r²SCAN", "before_relaxation": {"source": "a calculated one, made by putting other elements into a structure from the Materials Project or the Crystallography Open Database and relaxing it with the learned potential PET-OMat", "space_group": "P4mm", "cell": {"a": 4.458, "c": 14.245}, "sites": [["Sr", "1a", 0, 0, 0], ["Au", "1a", 0, 0, 0.2829], ["Au", "1a", 0, 0, 0.7018], ["Au", "1b", 0.5, 0.5, 0.4931], ["Au", "1b", 0.5, 0.5, 0.9125], ["Ga", "2c", 0.5, 0, 0.1812], ["Ga", "2c", 0.5, 0, 0.3878], ["Ga", "2c", 0.5, 0, 0.5987], ["Ga", "2c", 0.5, 0, 0.8074], ["Si", "1b", 0.5, 0.5, 0.0848]]}}, "notes_on_the_results": {"notes": ["No moments survive from a start with parallel spins."]}, "run_times": {"relaxation_and_ground_state": ["The learned potential PET-MAD, first guess at the structure, which DFT may not use (14 atoms): 16 s on 4 vCPUs (AMD EPYC).", "Our DFT code, r²SCAN single point, 4 runs (14 atoms): from 14 s (128 k-points, light settings) to 36 s (324 k-points) on 4 vCPUs (AMD EPYC), summing to 94 s.", "Our DFT code, r²SCAN relaxation (14 atoms, 144 k-points, 5 steps): 15 s on 16 vCPUs (AMD EPYC).", "Our DFT code, r²SCAN single point with band energies (14 atoms, 243 k-points, bands at 102 k-points): 21 s on 16 vCPUs (AMD EPYC).", "Our DFT code, r²SCAN single point with density of states (14 atoms, 98 k-points, 784-point k-mesh for the density of states): 23 s on 16 vCPUs (AMD EPYC).", "Our DFT code, r²SCAN+SOC single point with density of states (14 atoms, 98 k-points, 784-point k-mesh for the density of states): 66 s on 16 vCPUs (AMD EPYC).", "Together these used 41 vCPU-minutes."]}}